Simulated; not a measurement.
{"formula": "Co8Ge", "space_group": "I4/mmm", "property": "magnetic moments under pressure", "method": {"name": "r²SCAN, from cells of slightly less and more volume with the shape and atoms relaxed, at 0 K", "program": "dft", "known_error": "In our tests of r²SCAN on three strongly magnetic metals, the net moment's fall with pressure was within 12% of the measured one in two of them, but three times too small in YFe₂, and in 29 crystals whose d ln m/d ln V was 1 or more, another meta-GGA found no magnetic order in half, and typically differed by a factor of two in the rest."}, "notes": ["The remaining notes are on the crystal's structure and ground state.", "r²SCAN puts the magnetic metals Cr, Fe and Co too low in energy beside many of their compounds, so one that has been made can seem unstable, most of all where that element is among its competing phases.", "r²SCAN can give a metal moments that are too large, or that the real one lacks, and can choose the wrong order."], "structure": {"cell": {"a": 7.517, "c": 3.553}, "sites": [["Co", "8h", 0.3284, 0.3284, 0], ["Co", "8i", 0.3391, 0, 0], ["Ge", "2a", 0, 0, 0]], "relaxed_in": "r²SCAN", "starting_structure": "a calculated one from the Alexandria database"}, "values": {"log_moment_slope_with_log_volume": 0.46, "hydrostatic_bulk_modulus_GPa": 187}, "ground_state": {"method": "r²SCAN", "program": "dft", "energy_above_hull_meV_per_atom": 48, "magnetic_order": "ferromagnetic"}, "notes_on_the_results": {"notes": ["With 2% less and more volume (steps of 0.02 in ln V), and the shape and atoms relaxed, in the same magnetic order, the pressure changes by +3.83 and −3.65 GPa, which is a bulk modulus of 187 GPa. Each 1% of volume changes a by 0.35% and c by 0.30%.", "The integral of the spin density's size, which is 1.78 μB per atom, changes by −0.98% when squeezed and by +0.87% when stretched, so d ln m/d ln V is 0.46. The net moment changes by −0.156 and +0.121 μB per formula unit."]}, "run_times": {"this_property": ["r²SCAN relaxation in a fixed cell, 5 runs (9 atoms, 1,029 k-points, spin-polarised): from 17 s to 22 s (both of those: 2 steps) on 16 vCPUs (AMD EPYC), summing to 96 s."]}}